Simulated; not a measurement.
{"formula": "NbCu2", "space_group": "P6/mmm", "property": "phonon-limited electrical resistivity", "method": {"name": "Harmonic phonons and their coupling to the electrons by linear response in r²SCAN, without spin–orbit coupling, and then the Boltzmann equation, whose result our own script scales to the converged plasma energy", "program": "dft", "known_error": "In our tests it gave 0.35 to 1.6 times the measured resistivities of 37 compounds, and typically 0.85 times."}, "notes": ["Its metals are perfectly ordered here, and a real alloy of them may not be. The resistivity is the ordered model's. Scattering by disorder is left out, and can far outweigh the phonons', so the disordered alloy's may be many times higher.", "The mesh of phonons stands for a supercell 13 Å wide. The electrons' smearing of 0.4 eV, with which the phonons were calculated, can hide a weak charge-density wave. For the sums over the Fermi surface, the phonons and their coupling were interpolated onto a much denser mesh.", "The resistivity that is given without an axis is the inverse of the conductivity's mean over directions, the mean free path is a mean too, and the plasma energy a root mean square.", "In our tests on 20 superconductors, λ in r²SCAN was typically 1.5 times the value inferred from experiment."], "values": {"resistivity_300K_microohm_cm": 9.5, "resistivity_by_axis_300K_microohm_cm": {"a": 34, "c": 3.9}, "resistivity_rise_300K_percent_per_K": 0.37, "resistivity_77K_microohm_cm": 1.2, "resistivity_of_8nm_wire_along_best_of_three_axes_300K_microohm_cm": 5.2, "current_weighted_mean_free_path_300K_nm": 15, "drude_lifetime_300K_fs": 22, "electronic_thermal_conductivity_by_wiedemann_franz_300K_W_per_m_K": 77, "plasma_energy_eV": 4.8, "plasma_energy_by_axis_eV": {"a": 2.6, "c": 7.6}, "root_mean_square_fermi_speed_1e6_m_per_s": 0.69, "states_of_both_spins_at_fermi_level_per_eV_per_atom": 0.25, "electron_phonon_coupling_lambda": 0.19, "transport_electron_phonon_coupling": 0.22, "phonon_energy_below_which_half_of_the_transport_coupling_lies_meV": 21, "phonon_energy_below_which_half_of_the_resistivity_at_77K_lies_meV": 19}, "structure": {"cell": {"a": 4.261, "c": 2.576}, "sites": [["Nb", "1a", 0, 0, 0], ["Cu", "2d", "1/3", "2/3", 0.5]], "relaxed_in": "r²SCAN", "starting_structure": "a calculated one, made by putting other elements into a structure from the Materials Project or the Crystallography Open Database and relaxing it with the learned potential PET-OMat"}, "ground_state": {"method": "r²SCAN", "program": "dft", "energy_above_hull_meV_per_atom": 0, "magnetic_order": "none"}, "notes_on_the_results": {"notes": ["In μΩ cm, the resistivity is 1207 times the transport coupling, λ_tr, over the square of the plasma energy in eV, times 0.94 for how fully 300 K excites the phonons, and times 0.90 for the rest: the current favours the states that scatter least, and the bands change within kT of the Fermi level. The rise with temperature and the value at 77 K are by Ziman's formula, which at 77 K lay 10 to 80% above the full Boltzmann equation in our tests.", "The wire is a square one along c, the best of three directions at right angles, whose walls scatter every electron diffusely. Wires in other directions may differ: in our two tests on cubic metals, they gave up to 7% more in NiAl, and about twice as much in ReO₃.", "The mean free path isn't scaled to the converged plasma energy, and its convergence with the mesh for the Fermi surface wasn't checked. With an eighth of the points on the mesh for the Fermi surface, the resistivity comes out 5% higher, and changes by up to 6% along single directions, and the wire's differs by 5%. That is usually mostly the coarser mesh's own error, and no error bar. The full mesh's density of states is within 3% of the converged one. The phonons' own mesh wasn't refined. The phonons were calculated directly at none of the wavevectors that would double the primitive cell, so an instability there could be missed."]}, "run_times": {"this_property": ["r²SCAN single point (3 atoms, 243 k-points): 6 s on 4 vCPUs (Intel Xeon).", "r²SCAN relaxation (3 atoms, 1,134 k-points, 6 steps): 16 s on 4 vCPUs (Intel Xeon).", "r²SCAN relaxation (3 atoms, 6,656 k-points, 6 steps): 11 s on 16 vCPUs (Intel Xeon).", "r²SCAN DFPT electron–phonon coupling with its ground state, Boltzmann resistivity and Eliashberg equations (3 atoms, 1,215 k-points, 45-point q-mesh, 23,040-point fine k- and q-mesh): 7.2 min on 16 vCPUs (Intel Xeon).", "Together these used 2.0 vCPU-hours."]}}